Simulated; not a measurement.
{"formula": "BaNb4O5F", "space_group": "P4/mmm", "property": "electric field gradients and quadrupole couplings", "method": {"name": "r²SCAN", "program": "dft", "known_error": "In our tests on 74 crystals, 83 quadrupole couplings of various elements lay typically 10% from the measured ones, and within 25% four times in five, though small ones can be far off."}, "notes": ["The gradients are for atoms at rest. Vzz is the tensor's principal value of largest size. A coupling is the size of eQVzz/h, for the isotope's tabulated quadrupole moment Q (Stone, IAEA, INDC(NDS)-0833, 2021). A site's number counts its element's sites in the structure's order."], "caution": "Some of these results are doubtful; see the notes after them.", "structure": {"cell": {"a": 4.224, "c": 8.216}, "sites": [["Ba", "1a", 0, 0, 0], ["Nb", "2e", 0, 0.5, 0.5], ["Nb", "2h", 0.5, 0.5, 0.2695], ["O", "1b", 0, 0, 0.5], ["O", "4i", 0, 0.5, 0.2414], ["F", "1c", 0.5, 0.5, 0]], "relaxed_in": "r²SCAN", "starting_structure": "a calculated one, made by putting other elements into a structure from the Materials Project or the Crystallography Open Database and relaxing it with the learned potential PET-OMat"}, "values": {"sites": {"Ba": {"Vzz_1e21_V_per_m2": -7.72, "asymmetry": 0.0, "isotope": "137Ba", "quadrupole_coupling_size_MHz": 44.1, "highest_NQR_line_MHz": 22.0}, "Nb1": {"Vzz_1e21_V_per_m2": -19.3, "asymmetry": 0.27, "Vzz_axis": "at right angles to c", "isotope": "93Nb", "quadrupole_coupling_size_MHz": 150, "highest_NQR_line_MHz": 24.8}, "Nb2": {"Vzz_1e21_V_per_m2": -1.65, "asymmetry": 0.0, "Vzz_axis": "along c (towards a neighbouring F)", "isotope": "93Nb", "quadrupole_coupling_size_MHz": 12.7, "highest_NQR_line_MHz": 2.12}, "O1": {"Vzz_1e21_V_per_m2": -1.78, "asymmetry": 0.0, "isotope": "17O", "quadrupole_coupling_size_MHz": 1.1, "highest_NQR_line_MHz": 0.331}, "O2": {"Vzz_1e21_V_per_m2": 1.23, "asymmetry": 0.7, "isotope": "17O", "quadrupole_coupling_size_MHz": 0.764, "highest_NQR_line_MHz": 0.213}, "F": {"Vzz_1e21_V_per_m2": 6.28, "asymmetry": 0.0}}}, "ground_state": {"method": "r²SCAN", "program": "dft", "energy_above_hull_meV_per_atom": 45, "magnetic_order": "none"}, "notes_on_the_results": {"notes": ["At Nb2, a coarser mesh of k-points changes the gradient by 19%.", "By Löwdin's projections, Nb1's d orbitals hold 3.86 electrons, and dxy + dx²−y² − (dxz + dyz)/2 − dz² is −0.94, with z along the axis of Vzz; Nb2's d orbitals hold 3.74 electrons, and dxy + dx²−y² − (dxz + dyz)/2 − dz² is −0.51, with z along the axis of Vzz. These counts move charge from anions to cations, so they compare only between sites with like neighbours, and to about 0.03 electron. A positive imbalance makes Vzz more positive, but uneven p orbitals, which aren't counted, often outweigh it.", "At Ba, O1, O2 and F, a coarser mesh of k-points may change the gradient by up to a quarter, or by 0.04 × 10²¹ V/m² where it is small."]}, "run_times": {"this_property": ["r²SCAN single point with electric field gradients (11 atoms, 1,210 k-points): 9 s on 16 vCPUs (AMD EPYC).", "r²SCAN single point with electric field gradients (11 atoms, 576 k-points): 17 s on 4 vCPUs (AMD EPYC).", "r²SCAN single point (11 atoms, 576 k-points): 19 s on 4 vCPUs (AMD EPYC).", "Together these used 4.8 vCPU-minutes."]}}